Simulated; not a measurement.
{"formula": "Cu2HgSiTe4", "space_group": "I-42m", "property": "second-order optical susceptibility", "method": {"name": "r²SCAN perturbation theory to third order, for the electrons at low frequency with the ions held, on the structure from r²SCAN+rVV10", "program": "The DFT code, with our own scripts for the figures over directions", "known_error": "The error of these figures isn't known, since our tests against measurement counted no such run."}, "notes": ["The response has local fields but no excitons, and keeps r²SCAN's own gap, which is about 0.3 eV on its k-mesh, though a mesh can miss the band edges.", "A direction in square brackets is a lattice vector's.", "If spin–orbit coupling, which this response leaves out, makes the real gap narrower than r²SCAN's is without it, the electrons' response is probably larger, and if it closes or inverts the gap these values don't hold.", "The remaining notes are on the crystal's structure and ground state.", "The ground state's two gaps alone don't show whether spin–orbit coupling has inverted the bands.", "r²SCAN+rVV10 puts Cu's and Ag's filled d levels too high, so such a compound's gap is typically 0.6 to 1.1 eV too narrow, and can close.", "With spin–orbit coupling a gap in r²SCAN+rVV10 is usually too narrow, unless the bands are inverted, so it needn't be nearer the real one than the gap without."], "caution": "Some of these results are doubtful; see the notes after them.", "structure": {"cell": {"a": 6.117, "c": 11.78}, "sites": [["Cu", "4d", 0, 0.5, 0.25], ["Hg", "2a", 0, 0, 0], ["Si", "2b", 0, 0, 0.5], ["Te", "8i", 0.2295, 0.2295, 0.3646]], "relaxed_in": "r²SCAN+rVV10", "starting_structure": "a calculated one from the Materials Project"}, "values": {"powder_d_pm_per_V": null, "largest_d_with_pump_and_harmonic_polarised_alike_pm_per_V": null}, "ground_state": {"method": "r²SCAN+rVV10", "program": "dft", "energy_above_hull_meV_per_atom": 0, "magnetic_order": "none"}, "notes_on_the_results": {"notes": ["This run failed a check, so its figures are only in these notes, as calculated, and aren't given as values. In r²SCAN+rVV10 the gap is only 0.30 eV, which is too small for us to rely on a response of third order. In r²SCAN+rVV10 the least direct gap is only 0.34 eV, which is too small for us to rely on a response of third order. The program's own bound on the numerical error of its third-order response, in r²SCAN, stayed over a quarter of the largest entry on the meshes that were tried.", "d = χ⁽²⁾/2 in pm/V, with x, y and z along a, b and c: d₁₄ = −405, and symmetry gives the rest.", "Kurtz and Perry's root mean square over orientations, as for a powder, is 342 pm/V. With the pump and its harmonic polarised alike, d reaches 467 pm/V, along [221].", "The electrons' refractive index at low frequency is 3.678 for light polarised across c and 3.538 along it. Miller's ratio, the powder's d over the cube of the mean susceptibility of 12.2, is 0.189 pm/V.", "The k-points, the basis and the real-space grids leave an error of up to about 100% of the largest entry of χ⁽²⁾. That is the program's own bound, whose part from the k-points was 2 to 25 times the true error in our tests. Where copper's 3d shell is filled, it lies too high in r²SCAN, which tends to make the gap far too narrow, so the electrons' response may be several times too large."]}, "run_times": {"this_property": ["r²SCAN DFPT Raman tensors and χ⁽²⁾ with their ground state, 2 runs (8 atoms): 16 min (4×4×4 k-mesh, 288-point k-mesh for the field's response in a reduced basis) and 29 min (5×5×5 k-mesh, 640-point k-mesh for the field's response in a reduced basis) on 16 vCPUs (AMD EPYC)."]}}